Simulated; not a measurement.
{"formula": "Ba2P2S6", "space_group": "P2_1/c", "property": "point defect", "of": {"defect": "Cl on S's site", "site": ["S", "4e", 0.1369, 0.2054, 0.9622]}, "method": {"name": "DD-RSH-CAM supercell at one k-point, with the atoms held where r²SCAN+rVV10 left them after a search in PBEsol, and corrected for its size", "program": "VASP 6.6.1, with our DFT code for the band gap and the permittivities, and pydefect 0.10.1 for the correction", "known_error": "Seventeen donors' levels were 0.19 eV from measured ones on average, but the six deeper than 0.1 eV were 0.4 off and the worst 1.7."}, "notes": ["Charges from +1 to −1 were calculated, in a supercell of 60 atoms whose images lie 10.1 Å apart. There, at one mean-value k-point, away from Γ, VASP relaxed 13 defect structures with PBEsol, and then, with r²SCAN+rVV10, the best at each charge that the defect held. A relaxation stops, often at its first step in the second functional, once it is predicted to gain under 4 meV more in the first or 8 meV in the second, and that gain is counted. One that runs out of steps may have up to 50 meV left. The size correction (after Kumagai and Oba) uses a static permittivity of 8.2 to 9.1 by axis. Of three sites it is on the one that is lowest at a charge of +1, by 0.01 and 0.02 eV in PBEsol. Its other charges were started only there, and on another site its levels may differ.", "VASP then ran DD-RSH-CAM on four of the defect's structures and on the perfect cell, with the atoms held. Those are the states that were stable in r²SCAN or might become so, and the hybrid hasn't tested any other charge. The valence-band top is the perfect cell's highest level, moved by r²SCAN's step from its k-point to the true top, and the gap of 5.1 eV is DD-RSH-CAM's by our DFT code. DD-RSH-CAM's share of exact exchange falls from 100% at short range to 22% at long range, which is the inverse of the crystal's electronic permittivity, and is half way between at 0.4 Å.", "Only the nearest neighbours are listed, so longer bonds may be left out.", "The remaining notes are on the crystal's structure and ground state.", "The gap in r²SCAN+rVV10 is typically 20 to 30% too narrow, by our tests."], "caution": "Some of these results are doubtful; see the notes after them.", "values": {"host_band_gap_eV": 5.08, "stable_charges": [1, -1], "further_charges_may_be_stable": true, "transition_levels": [{"charges": "+1/-1", "above_valence_band_eV": 2.58, "below_conduction_band_eV": 2.5}]}, "structure": {"cell": {"a": 6.738, "b": 7.568, "c": 11.951, "beta": 123.17}, "sites": [["Ba", "4e", 0.2103, 0.0932, 0.2497], ["P", "4e", 0.1067, 0.6154, 0.061], ["S", "4e", 0.1369, 0.2054, 0.9622], ["S", "4e", 0.283, 0.7023, 0.9784], ["S", "4e", 0.3136, 0.5265, 0.2508]], "relaxed_in": "r²SCAN+rVV10", "starting_structure": "a measured one from the Crystallography Open Database"}, "ground_state": {"method": "r²SCAN+rVV10", "program": "our DFT code", "energy_above_hull_meV_per_atom": 0, "magnetic_order": "none"}, "notes_on_the_results": {"notes": ["As the Fermi level rises through the gap, the defect's charge goes from +1 to −1. (+1/−1) lies 2.58 eV above the valence-band top and 2.50 eV below the conduction-band bottom. It takes more than one electron at once, but there the charge 0 lies 0.07 eV higher, so near that a negative U isn't shown.", "Counting from the valence-band top, the study from r²SCAN+rVV10's energies, in HSE06's gap of 4.3 eV, has (+1/0) unsettled at 1.97 eV; (0/−1) at 2.22 eV. That puts (0/−1) 2.08 eV below HSE06's conduction-band bottom. That study's energy at a charge of 0 isn't plain r²SCAN's, whose self-interaction tends to spread a carrier. The trapped hole's energy is taken from its orbital, as calculated in the same structure without that carrier.", "At a charge of +1, it has 1 P at 2.17 Å, where S had 1 P at 2.03 Å. At a charge of −1, it has 3 Ba at 3.06 to 3.18 Å, 1 P at 3.14 Å and 4 S at 3.17 to 3.35 Å, where S had 1 P at 2.03 Å and 3 Ba at 3.22 to 3.30 Å, and lies 0.9 Å off the site.", "With self-interaction taken out, the study in r²SCAN traps a hole 2.22 eV from the valence-band top, at a charge of 0. Methods can differ by half an eV or more on such a carrier, even on one structure."]}, "run_times": {"this_property": ["Our DFT code, r²SCAN DFPT permittivity and Born charges with their ground state (20 atoms, 24 k-points, further k-points of its own for the field's response): 24 s on 16 vCPUs (AMD EPYC).", "Our DFT code, RPA@r²SCAN dielectric matrix at one q-point with its ground state (20 atoms, 2 k-points, 2,128 empty bands, 100 eV screening cutoff): 2.5 min on 16 vCPUs (AMD EPYC).", "Our DFT code, DD-RSH-CAM single point (20 atoms, 12 k-points): 85 s on 16 vCPUs (AMD EPYC).", "Our DFT code, DD-RSH-CAM's screened stand-in single point with band energies (20 atoms, 12 k-points, bands at 5 k-points): 3.2 min on 16 vCPUs (AMD EPYC).", "Our DFT code, r²SCAN single point (20 atoms, 24 k-points): 14 s on 4 vCPUs (AMD EPYC).", "Our DFT code, r²SCAN single point (20 atoms, 72 k-points): 11 s on 16 vCPUs (AMD EPYC).", "Our DFT code, r²SCAN single point with band energies, 2 runs (20 atoms, 24 k-points): 9 s (bands at 31 k-points) and 14 s (bands at 52 k-points) on 16 vCPUs (AMD EPYC).", "Our DFT code, r²SCAN single point with band energies (20 atoms, 36 k-points, bands at 4 k-points): 16 s on 4 vCPUs (AMD EPYC).", "Our DFT code, HSE06 single point with band energies (20 atoms, 12 k-points, bands at 5 k-points): 3.0 min on 16 vCPUs (AMD EPYC).", "Our DFT code, r²SCAN DFPT Γ-point phonons, permittivity and Born charges with their ground state (20 atoms, 24 k-points, further k-points of its own for the field's response): 62 s on 16 vCPUs (AMD EPYC).", "pydefect, finite-size charge corrections, 41 runs: 2 to 5 s each on 4 vCPUs, summing to 2.0 min.", "Its runs, timed or not, include those on the perfect crystal, and the semilocal search for the defect's structures."]}}